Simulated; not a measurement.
{"formula": "La2ZnMoO6", "space_group": "P-1", "property": "altermagnetism and spin splitting", "method": {"name": "r²SCAN+U (U = 2.7 eV on Mo)", "program": "dft", "known_error": "Its classing of a given order agreed with a second analysis for all 137 antiferromagnets in our tests, so it is as sure as the calculated order and structure."}, "notes": ["These values belong to the calculated collinear order, which may well not be the real one, and another order would have others.", "The remaining notes are on the crystal's structure and ground state.", "The gap in r²SCAN+U may be too narrow, but a U on Mo or W can also open a gap in a crystal that is really a metal.", "r²SCAN+U can choose the wrong magnetic order, or give one to a crystal that really has none."], "structure": {"cell": {"a": 5.607, "b": 5.625, "c": 5.632, "alpha": 61.05, "beta": 61.48, "gamma": 60.42}, "sites": [["La", "2i", 0.2479, 0.2626, 0.2338], ["Zn", "1a", 0, 0, 0], ["Mo", "1h", 0.5, 0.5, 0.5], ["O", "2i", 0.1852, 0.3127, 0.8015], ["O", "2i", 0.2531, 0.8403, 0.6439], ["O", "2i", 0.3212, 0.6967, 0.1882]], "relaxed_in": "r²SCAN+U (U = 2.7 eV on Mo)", "starting_structure": "a calculated one from the Alexandria database"}, "values": {"is_altermagnet": false, "largest_spin_moment_within_a_sphere_μB": 1.07}, "ground_state": {"method": "r²SCAN+U", "program": "dft", "energy_above_hull_meV_per_atom": 27, "magnetic_order": "antiferromagnetic"}, "notes_on_the_results": {"notes": ["In the calculated order, spins are opposed in all of the Mo–Mo pairs at 5.61 Å and in all at 5.63 Å. The real crystal's pattern can be another.", "It isn't an altermagnet, since a translation takes one spin's atoms to the other's, which makes the two spins' bands the same at every k-point. None of the orders that were searched is one."]}}